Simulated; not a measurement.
{"formula": "Ga2S3", "space_group": "Imm2", "property": "point defect", "of": {"defect": "interstitial Ga"}, "method": {"name": "HSE06 supercell at one k-point, with the atoms held where r²SCAN left them after a search in PBEsol, and corrected for its size", "program": "VASP 6.6.1, with our DFT code for the band gap and the permittivities, and pydefect 0.10.1 for the correction"}, "notes": ["Charges from +3 to −3 were calculated, in a supercell of 50 atoms whose images lie 11.1 Å apart. There, at one mean-value k-point, away from Γ, VASP relaxed 22 defect structures with PBEsol, and then, with r²SCAN, the best at each charge that the defect held. A relaxation stops, often at its first step in the second functional, once it is predicted to gain under 4 meV more in the first or 8 meV in the second, and that gain is counted. One that runs out of steps may have up to 50 meV left. The size correction (after Kumagai and Oba) uses a static permittivity of 7.8 to 11.1 by axis.", "Only its likeliest places were calculated, so a lower one may have been missed. Only the nearest neighbours are listed, so longer bonds may be left out.", "The remaining notes are on the crystal's structure and ground state.", "The gap in r²SCAN is typically 20 to 30% too narrow, by our tests."], "caution": "Some of these results are doubtful; see the notes after them.", "values": {"host_band_gap_eV": 2.58, "stable_charges": [3, 1, -1, -3], "transition_levels": [{"charges": "+3/+1", "above_valence_band_eV": 1.13, "below_conduction_band_eV": 1.45}, {"charges": "+1/-1", "above_valence_band_eV": 2.0, "below_conduction_band_eV": 0.58}, {"charges": "-1/-3", "above_valence_band_eV": 2.49, "below_conduction_band_eV": 0.09}]}, "structure": {"cell": {"a": 3.677, "b": 11.139, "c": 5.365}, "sites": [["Ga", "4d", 0, 0.1592, 0], ["S", "2a", 0, 0, 0.2434], ["S", "4d", 0, 0.3337, 0.236]], "relaxed_in": "r²SCAN", "starting_structure": "a calculated one from the Alexandria database"}, "ground_state": {"method": "r²SCAN", "program": "our DFT code", "energy_above_hull_meV_per_atom": 0, "magnetic_order": "none"}, "notes_on_the_results": {"notes": ["VASP then ran HSE06 on seven of the defect's structures and on the perfect cell, with the atoms held. Those are the states that were stable in r²SCAN or might become so, and the hybrid hasn't tested any other charge. The valence-band top is the perfect cell's highest level, moved by r²SCAN's step from its k-point to the true top, and the gap of 2.6 eV is HSE06's by our DFT code.", "As the Fermi level rises through the gap, the defect's charge goes from +3 to +1, then −1, then −3. (+3/+1) lies 1.13 eV above the valence-band top and 1.45 eV below the conduction-band bottom. It takes more than one electron at once (negative U), and there the charge +2 lies 0.17 eV higher. (+1/−1) lies 2.00 eV above the valence-band top and 0.58 eV below the conduction-band bottom. It takes more than one electron at once (negative U), and there the charge 0 lies 0.32 eV higher. (−1/−3) lies 2.49 eV above the valence-band top and 0.09 eV below the conduction-band bottom. It takes more than one electron at once (negative U), and there the charge −2 lies 0.51 eV higher.", "Counting from the valence-band top, the study from r²SCAN's energies, in the same gap, has (+3/+1) at 1.08 eV; (+1/−1) at 1.95 eV; (−1/−3) at 2.43 eV.", "At a charge of +3, it has 4 S at 2.28 to 2.36 Å. At a charge of +1, it has 3 S at 2.34 to 2.46 Å and 1 Ga at 2.51 Å. At a charge of −1, it has 4 S at 2.46 to 2.96 Å and 1 Ga at 2.67 Å, and one Ga atom has moved 1.5 Å off its site. At a charge of −3, it has 4 S at 2.50 to 3.02 Å and 2 Ga at 2.86 to 2.92 Å, and 2 Ga atoms have moved 1.1 to 1.2 Å off their sites.", "That near the conduction-band bottom, and at so high a charge, (−1/−3) may not lie in the gap at all, given the error of the correction for the cell's size.", "HSE06 often makes so wide a gap too narrow, by a few tenths of an eV or, in the widest, by over 2 eV, so levels may lie further from one edge or both than is given, and one just inside the true gap may be missed.", "Another form of this crystal is 3 meV per atom lower, so this one may be unstable to a distortion that this supercell can't hold."], "on_the_method": {"known_error": "This sort of defect wasn't checked systematically, but donors' levels deeper than 0.1 eV were 0.3 eV from measured ones on average, and anion vacancies' 0.5 eV."}}, "run_times": {"this_property": ["Our DFT code, r²SCAN single point (5 atoms, 72 k-points): 5 s on 4 vCPUs (AMD EPYC).", "Our DFT code, HSE06 single point with band energies (5 atoms, 72 k-points, bands at 2 k-points): 21 s on 16 vCPUs (AMD EPYC).", "Our DFT code, r²SCAN single point with band energies (5 atoms, 243 k-points, bands at 4 k-points): 7 s on 4 vCPUs (AMD EPYC).", "Our DFT code, r²SCAN DFPT Γ-point phonons, permittivity and Born charges with their ground state (5 atoms, 128 k-points, further k-points of its own for the field's response): 19 s on 16 vCPUs (AMD EPYC).", "pydefect, finite-size charge corrections, 31 runs: 1 to 4 s each on 4 vCPUs, summing to 72 s.", "Its runs, timed or not, include those on the perfect crystal, and the semilocal search for the defect's structures."]}}